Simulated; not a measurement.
{"formula": "Fe6IrPt", "space_group": "P4/mmm", "property": "magnetic ground state among collinear orders", "method": {"name": "r²SCAN", "program": "dft", "known_error": "On metals of V to Ni other than oxides and halides in our tests, it told rightly whether a magnet has a net moment or is an antiferromagnet in 82 of 96, made strong magnets' net moments 14% too large on average, and gave moments to 13 of 22 that have no magnetic order. Its competing phases and elements may have used any of our builds. Put on one zero, their energies agreed within 0.13 meV per atom in nine of ten, but about one magnetic run in fifty ended in another state."}, "notes": ["The moments are spins alone, and a site's is that within a sphere whose radius is about 0.4 of its atom's shortest bond.", "A label such as Fe1 counts that element's sites, in the structure's order.", "The values with spin–orbit coupling rest on a further run, with no atom moved and the spins started along c. All the others leave it out.", "Moments that are too large can reverse the polarisation's sign, as they do in iron.", "r²SCAN puts the magnetic metals Cr, Fe and Co too low in energy beside many of their compounds, so one that has been made can seem unstable, most of all where that element is among its competing phases.", "In our tests r²SCAN made most magnetic metals' net moments too large, a few by over half. A weak moment can be several times too large, and even a large one may not be real.", "The magnetic orders were compared without spin–orbit coupling, which is strong on Ir, and can change which is lowest."], "caution": "Some of these results are doubtful; see the notes after them.", "structure": {"cell": {"a": 5.902, "c": 2.958}, "sites": [["Fe", "2e", 0, 0.5, 0.5], ["Fe", "4j", 0.2481, 0.2481, 0], ["Ir", "1b", 0, 0, 0.5], ["Pt", "1d", 0.5, 0.5, 0.5]], "relaxed_in": "r²SCAN", "starting_structure": "a calculated one from the Alexandria database"}, "values": {"magnetic_order": "ferromagnetic", "kind_of_order_is_decided_in_this_method": true, "net_moment_μB_per_formula_unit": 18.96, "magnetisation_T": 2.15, "site_moments_μB": {"Fe1": 2.89, "Fe2": 3.12, "Ir": 0.84, "Pt": 0.55}, "spin_polarisation_at_fermi_level_percent": -55, "with_spin_orbit": {"sizes_of_spin_moments_μB": {"Fe": {"from": 2.89, "to": 3.11}, "Ir": 0.82, "Pt": 0.55}, "net_spin_moment_μB_per_formula_unit": 18.91}, "without_it_on_the_same_k_points": {"sizes_of_spin_moments_μB": {"Fe": {"from": 2.89, "to": 3.12}, "Ir": 0.84, "Pt": 0.55}, "net_spin_moment_μB_per_formula_unit": 18.98}, "list_of_orders": [{"order": "parallel spins", "energy_meV_per_magnetic_atom": 0}, {"order": "spins opposed in 1/4 of the Fe1–Fe2 pairs at 2.56 Å, half of the Fe2–Fe2 pairs at 2.93 Å and none of the Fe1–Fe1 pairs at 2.96 Å", "energy_meV_per_magnetic_atom": 182}, {"order": "spins opposed in half of the Fe1–Fe2 pairs at 2.56 Å, none of the Fe2–Fe2 pairs at 2.93 Å and all of the Fe1–Fe1 pairs at 2.96 Å", "energy_meV_per_magnetic_atom": 231}, {"order": "spins opposed in all of the Fe1–Fe2 pairs at 2.56 Å, none of the Fe2–Fe2 pairs at 2.93 Å and none of the Fe1–Fe1 pairs at 2.96 Å", "energy_meV_per_magnetic_atom": 543}]}, "ground_state": {"method": "r²SCAN", "program": "dft", "energy_above_hull_meV_per_atom": 19}, "notes_on_the_results": {"notes": ["By their coarse meshes of k-points, the list's energies can be several meV off.", "The polarisation is averaged over about 0.1 eV, and is negative since it favours the minority spin.", "This is the lowest state found from 17 collinear starts. The list's distances and energies, per Fe, are from rougher runs with fewer k-points, on the structure relaxed from parallel spins. With the two compared states relaxed and with the full k-points, the best other state lies 167 meV per Fe higher. The list leaves out further states, from +233 up."]}}